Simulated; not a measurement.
{"material": "amorphous SiO₂/largely crystalline HfO₂ with an oxide layer of 75% Mo and 25% Ge", "family": "dipole layers between amorphous silica and largely crystalline hafnia", "design": {"dopant": "Ge", "codopant": "Mo", "share": 75}, "added_cations_1e14_per_cm2": {"Ge": 1.81, "Mo": 5.44}, "method": "Learned potentials made this structure. NEP89 quenched the two films, and PET-MAD relaxed them, and then, with every mass set to 25 u, melted the middle of the stack at 5000 K, held it at 3200 K for 4.5 ps, cooled it to 1400 K in 9 ps and then to 100 K, and relaxed it. r²SCAN at 500 eV (PAW, Γ point, dipole correction) then relaxed it for up to 12 steps, towards 0.12 eV/Å. Atoms tagged 0 stayed where the potentials put them, and those tagged 2 moved as one body. The undoped stacks' and crystalline oxides' values were calculated beforehand in the DFT code, with the same PAW files. A threshold shift is the vacuum step of a blank, which is the same stack with a layer of HfO₂, less this stack's.", "check_against_measurements": "This method missed its check: for six elements, differences between mean shifts were 0.32 V off, where 0.25 was allowed and predicting no change gives 0.44. That supports a large change's direction, and not its size. The other quantities are unchecked. No measured shift was compared for Ge. No measured shift was compared for Mo.", "limits": "There is no silicon channel, gate metal or fixed charge, and the layer was put at the interface by hand. The potentials have no explicit long-range electrostatics. PET-MAD's energies favour large dipoles more than r²SCAN's do, so it probably exaggerates differences between layers. The slab's free faces can set its gap. The melt's height is fixed by an assumed volume for each oxide, which the added thickness mostly repeats.", "note": "This is one small glass. Its step scatters from glass to glass by 0.6 to 1.2 V, depending on the layer, so only the mean of many is a prediction. A state's shares are as the DFT code divides it among the atoms, and another division would give other shares.", "zero_of_the_shifts": "The blank only adds HfO₂ to HfO₂, which should shift nothing, yet its vacuum step lies 0.26 ± 0.05 V from that of the stack with no layer, for an unknown cause. So the zero of these shifts is unsure by about that much, and those from the blank were mostly more negative than the measured ones. This layer's mean shift is negative from the blank and positive from the stack with no layer, so the calculation doesn't show which way it moves a threshold.", "threshold_shift_of_all_cells_V": {"mean": -0.179, "standard_error": 0.084, "cells": 123, "mean_from_the_stack_with_no_layer": 0.086}, "r2SCAN": {"vacuum_step_hafnia_less_silica_eV": -1.531, "slab_gap_eV": 2.47, "highest_filled_state_shares": {"O": 0.95, "Si": 0.0, "Hf": 0.04, "Ge": 0.01, "Mo": 0.0}, "lowest_empty_state_shares": {"O": 0.4, "Si": 0.0, "Hf": 0.02, "Ge": 0.02, "Mo": 0.56}, "threshold_shift_V": 0.555, "largest_force_left_eV_per_angstrom": 0.117, "dopants": {"Ge": {"effective_coordination_number": 5.21, "oxygen_bond_angstrom": 1.85, "share_of_its_oxygens_on_Si": 0.18, "share_of_its_oxygens_on_Hf": 0.45}, "Mo": {"effective_coordination_number": 3.88, "oxygen_bond_angstrom": 1.782, "share_of_its_oxygens_on_Si": 0.12, "share_of_its_oxygens_on_Hf": 0.46}}, "Si_O_Si_bridges": 45, "oxygens_on_one_Si": 6, "O_O_bonds": 0}, "structure_from_the_learned_potentials": {"cell_angstrom": [10.5, 10.5, 31.0], "elements": "O O O O O O Si O Si Si Si O O O O O Si Si Si O O O O O O Si Si Si O O O Si O O O O Si O O O O Si O O O O Si Si O O Si Si O O Si O O O O O Si Si Si Si O O O Si O O O Si O O Hf O O Hf O Hf O O O Hf O Hf O O O O Hf O Hf Hf Hf Hf O O O O O O Hf O O O Hf O Hf O O O O Hf O O Hf Hf O O O Hf O O Hf O Hf O O O Hf Hf O O O Hf Hf O O O O Hf O O O O O Ge Ge O O Mo O O O Mo Mo O Mo O O O O O O O O O Mo O O O Mo O", "tags": "101110011011010001010010011000100001011110010000100011110011111001010101211122122221221112212111211211222111121122221212211221122111221221112221111111111111111111111111111111", "positions_angstrom": [[7.688, 2.528, 10.112], [5.072, 6.774, 6.74], [5.247, 6.688, 10.33], [7.642, 4.323, 11.826], [0.521, 8.205, 12.295], [7.881, 7.636, 6.403], [1.552, 8.604, 6.745], [7.363, 8.166, 11.126], [4.433, 5.338, 9.997], [4.148, 9.952, 6.578], [6.876, 9.7, 11.15], [3.349, 5.393, 11.202], [2.979, 3.093, 6.647], [3.362, 6.461, 13.906], [3.766, 5.393, 8.47], [9.77, 1.144, 8.834], [4.413, 2.364, 6.879], [2.739, 6.382, 15.433], [8.202, 1.289, 9.238], [5.441, 4.066, 10.212], [1.189, 4.68, 8.229], [5.832, 3.13, 6.571], [7.199, 0.024, 12.501], [2.469, 7.542, 7.61], [9.342, 5.638, 5.682], [0.383, 6.701, 11.777], [6.162, 1.108, 13.171], [9.357, 4.074, 6.128], [6.7, 7.83, 8.594], [0.802, 9.751, 7.609], [0.903, 6.666, 10.22], [0.252, 5.694, 9.09], [4.373, 0.968, 6.03], [9.897, 6.681, 8.089], [2.63, 5.498, 6.147], [7.718, 5.911, 9.867], [3.447, 0.871, 9.032], [0.163, 0.203, 12.503], [0.748, 9.829, 10.176], [6.74, 1.486, 14.593], [9.348, 6.266, 11.965], [7.42, 2.819, 6.85], [1.883, 1.278, 8.848], [2.657, 9.588, 12.09], [0.444, 3.66, 6.04], [4.423, 2.023, 8.467], [1.805, 4.212, 6.772], [0.62, 0.262, 8.848], [5.99, 2.364, 12.161], [3.784, 10.035, 8.17], [9.432, 7.019, 6.549], [6.34, 7.835, 7.017], [3.65, 0.928, 10.626], [9.865, 4.648, 10.007], [6.747, 7.157, 10.023], [1.254, 5.698, 12.678], [8.34, 2.939, 5.442], [7.462, 1.465, 7.784], [5.442, 8.592, 18.093], [5.251, 9.546, 11.048], [4.041, 10.364, 11.769], [8.671, 5.209, 10.956], [2.84, 5.407, 12.728], [3.541, 6.37, 7.195], [8.438, 3.956, 7.526], [7.623, 10.441, 9.917], [2.795, 9.296, 5.872], [6.626, 3.32, 11.051], [5.598, 9.187, 6.452], [4.348, 4.268, 17.961], [0.24, 7.899, 6.006], [1.077, 9.585, 11.727], [7.895, 3.052, 23.539], [6.314, 1.279, 21.72], [2.971, 6.686, 21.279], [6.24, 2.939, 16.627], [7.894, 10.053, 23.54], [4.056, 1.298, 24.037], [2.602, 8.222, 19.506], [1.391, 6.547, 25.132], [7.938, 1.3, 25.497], [10.423, 6.549, 23.738], [10.422, 3.049, 23.74], [7.583, 3.017, 21.383], [2.686, 4.798, 25.508], [1.391, 3.047, 25.132], [9.111, 8.403, 21.905], [0.969, 10.356, 20.419], [3.234, 1.299, 22.033], [7.938, 4.799, 25.495], [6.646, 3.046, 25.126], [3.979, 8.318, 21.964], [9.308, 4.798, 24.024], [2.646, 3.164, 21.472], [7.876, 1.737, 16.174], [7.6, 10.038, 21.374], [0.245, 1.297, 25.553], [6.701, 4.959, 21.267], [9.558, 6.522, 20.116], [5.499, 1.296, 25.558], [3.621, 6.985, 16.681], [7.033, 8.155, 20.503], [1.392, 10.046, 25.132], [0.244, 4.798, 25.554], [2.645, 6.551, 23.551], [3.965, 4.82, 21.869], [10.344, 4.594, 20.298], [8.973, 1.182, 21.723], [2.776, 9.907, 21.372], [10.421, 10.047, 23.741], [1.387, 8.022, 21.589], [6.687, 0.126, 19.63], [5.169, 10.047, 23.745], [6.645, 6.546, 25.126], [2.686, 1.301, 25.509], [5.498, 8.296, 25.557], [5.198, 4.639, 19.894], [9.308, 1.298, 24.025], [9.029, 9.846, 19.703], [2.643, 3.052, 23.549], [7.896, 6.551, 23.539], [7.96, 6.615, 21.389], [0.926, 2.666, 20.515], [2.686, 8.3, 25.506], [4.058, 8.297, 24.035], [10.01, 2.936, 12.768], [0.051, 8.42, 20.215], [5.498, 4.797, 25.557], [7.938, 8.299, 25.494], [2.546, 4.818, 15.762], [7.357, 9.114, 18.395], [10.073, 1.255, 19.955], [0.244, 8.296, 25.554], [5.169, 3.047, 23.745], [1.346, 7.23, 15.602], [6.645, 10.046, 25.127], [9.309, 8.297, 24.024], [3.699, 2.389, 15.557], [4.154, 10.456, 20.105], [8.991, 3.06, 19.939], [5.17, 6.546, 23.743], [4.056, 4.797, 24.036], [2.643, 10.053, 23.55], [0.242, 4.632, 18.239], [4.658, 0.455, 13.146], [0.237, 8.128, 18.14], [9.128, 4.72, 21.93], [2.432, 3.322, 14.747], [5.315, 1.308, 20.042], [8.647, 3.69, 16.765], [3.039, 9.598, 17.211], [4.574, 2.756, 17.114], [4.223, 6.338, 19.721], [3.086, 3.902, 13.245], [6.387, 2.804, 19.74], [7.821, 5.432, 17.025], [3.684, 8.286, 18.023], [1.593, 5.095, 21.042], [0.075, 1.62, 13.65], [9.484, 5.986, 16.025], [6.929, 5.247, 18.559], [9.475, 1.239, 15.008], [6.637, 5.601, 15.863], [1.846, 1.739, 13.939], [4.059, 2.865, 20.161], [9.631, 8.864, 15.579], [10.061, 1.703, 17.866], [8.217, 7.401, 17.544], [0.437, 3.166, 17.224], [0.634, 3.26, 15.381], [7.645, 0.056, 17.098], [4.719, 1.345, 18.12], [10.219, 7.582, 16.484], [2.034, 2.708, 17.621]]}, "structure_after_r2SCAN": {"cell_angstrom": [10.5, 10.5, 31.0], "elements": "O O O O O O Si O Si Si Si O O O O O Si Si Si O O O O O O Si Si Si O O O Si O O O O Si O O O O Si O O O O Si Si O O Si Si O O Si O O O O O Si Si Si Si O O O Si O O O Si O O Hf O O Hf O Hf O O O Hf O Hf O O O O Hf O Hf Hf Hf Hf O O O O O O Hf O O O Hf O Hf O O O O Hf O O Hf Hf O O O Hf O O Hf O Hf O O O Hf Hf O O O Hf Hf O O O O Hf O O O O O Ge Ge O O Mo O O O Mo Mo O Mo O O O O O O O O O Mo O O O Mo O", "tags": "101110011011010001010010011000100001011110010000100011110011111001010101211122122221221112212111211211222111121122221212211221122111221221112221111111111111111111111111111111", "positions_angstrom": [[7.684, 2.499, 10.14], [5.072, 6.774, 6.74], [5.26, 6.661, 10.321], [7.674, 4.305, 11.838], [0.543, 8.185, 12.284], [7.881, 7.636, 6.403], [1.552, 8.604, 6.745], [7.377, 8.142, 11.114], [4.445, 5.31, 10.0], [4.148, 9.952, 6.578], [6.899, 9.678, 11.106], [3.376, 5.354, 11.214], [2.979, 3.093, 6.647], [3.478, 6.296, 13.965], [3.766, 5.393, 8.47], [9.77, 1.144, 8.834], [4.413, 2.364, 6.879], [2.899, 6.16, 15.499], [8.202, 1.289, 9.238], [5.457, 4.04, 10.238], [1.189, 4.68, 8.229], [5.832, 3.13, 6.571], [7.236, -0.004, 12.452], [2.469, 7.542, 7.61], [9.342, 5.638, 5.682], [0.432, 6.667, 11.792], [6.206, 1.041, 13.174], [9.357, 4.074, 6.128], [6.7, 7.83, 8.594], [0.802, 9.751, 7.609], [0.927, 6.634, 10.227], [0.252, 5.694, 9.09], [4.373, 0.968, 6.03], [9.897, 6.681, 8.089], [2.63, 5.498, 6.147], [7.737, 5.899, 9.878], [3.447, 0.871, 9.032], [0.237, 0.194, 12.488], [0.757, 9.811, 10.161], [6.799, 1.304, 14.618], [9.398, 6.224, 11.983], [7.42, 2.819, 6.85], [1.883, 1.278, 8.848], [2.696, 9.534, 12.039], [0.444, 3.66, 6.04], [4.423, 2.023, 8.467], [1.805, 4.212, 6.772], [0.62, 0.262, 8.848], [6.043, 2.354, 12.233], [3.784, 10.035, 8.17], [9.432, 7.019, 6.549], [6.34, 7.835, 7.017], [3.665, 0.924, 10.625], [9.872, 4.634, 9.998], [6.756, 7.136, 10.014], [1.32, 5.693, 12.708], [8.34, 2.939, 5.442], [7.462, 1.465, 7.784], [5.711, 8.265, 18.174], [5.276, 9.539, 10.989], [4.07, 10.334, 11.74], [8.694, 5.195, 10.965], [2.892, 5.327, 12.749], [3.541, 6.37, 7.195], [8.438, 3.956, 7.526], [7.652, 10.412, 9.878], [2.795, 9.296, 5.872], [6.641, 3.302, 11.09], [5.598, 9.187, 6.452], [4.535, 4.03, 18.029], [0.24, 7.899, 6.006], [1.11, 9.555, 11.704], [8.159, 2.809, 23.586], [6.57, 1.04, 21.762], [3.217, 6.457, 21.316], [6.398, 2.722, 16.678], [8.158, 9.81, 23.587], [4.32, 1.055, 24.084], [2.786, 7.887, 19.563], [1.654, 6.304, 25.179], [8.202, 1.057, 25.544], [10.686, 6.306, 23.785], [10.686, 2.806, 23.787], [7.842, 2.777, 21.428], [2.949, 4.555, 25.555], [1.655, 2.804, 25.179], [9.373, 8.163, 21.954], [1.236, 10.114, 20.461], [3.467, 1.058, 22.085], [8.202, 4.556, 25.542], [6.909, 2.804, 25.173], [4.236, 8.073, 22.005], [9.572, 4.555, 24.071], [2.905, 2.924, 21.518], [7.991, 1.503, 16.165], [7.858, 9.798, 21.424], [0.508, 1.055, 25.599], [6.971, 4.714, 21.303], [9.836, 6.275, 20.169], [5.762, 1.054, 25.604], [3.853, 6.671, 16.74], [7.304, 7.911, 20.558], [1.655, 9.804, 25.179], [0.508, 4.556, 25.601], [2.908, 6.308, 23.597], [4.233, 4.589, 21.9], [10.606, 4.342, 20.34], [9.235, 0.929, 21.769], [3.034, 9.676, 21.428], [10.685, 9.804, 23.788], [1.64, 7.8, 21.671], [6.94, -0.117, 19.672], [5.433, 9.804, 23.792], [6.909, 6.303, 25.172], [2.949, 1.058, 25.556], [5.762, 8.053, 25.604], [5.453, 4.403, 19.946], [9.572, 1.055, 24.072], [9.286, 9.605, 19.744], [2.907, 2.809, 23.596], [8.159, 6.308, 23.586], [8.239, 6.376, 21.429], [1.175, 2.424, 20.58], [2.95, 8.057, 25.553], [4.321, 8.054, 24.082], [10.16, 2.915, 12.867], [0.324, 8.186, 20.27], [5.762, 4.554, 25.604], [8.201, 8.056, 25.541], [2.665, 4.593, 15.792], [7.602, 8.882, 18.427], [10.333, 1.003, 20.009], [0.508, 8.053, 25.601], [5.433, 2.804, 23.792], [1.542, 7.036, 15.719], [6.909, 9.803, 25.174], [9.573, 8.054, 24.071], [3.895, 2.212, 15.552], [4.415, 10.208, 20.163], [9.245, 2.804, 19.992], [5.433, 6.304, 23.79], [4.32, 4.554, 24.083], [2.907, 9.811, 23.597], [0.434, 4.359, 18.274], [4.703, 0.392, 13.122], [0.453, 7.942, 18.196], [9.397, 4.471, 21.973], [2.613, 3.121, 14.733], [5.568, 1.07, 20.077], [8.856, 3.411, 16.774], [3.323, 9.245, 17.335], [4.734, 2.532, 17.156], [4.502, 6.118, 19.742], [3.128, 3.802, 13.216], [6.647, 2.569, 19.775], [8.086, 5.164, 17.044], [3.955, 7.916, 18.122], [1.868, 4.855, 21.044], [0.22, 1.564, 13.691], [9.725, 5.74, 16.079], [7.198, 5.015, 18.592], [9.59, 1.063, 14.994], [6.896, 5.348, 15.893], [2.025, 1.582, 13.874], [4.333, 2.605, 20.237], [9.814, 8.672, 15.662], [10.28, 1.446, 17.912], [8.49, 7.163, 17.589], [0.648, 2.892, 17.262], [0.822, 2.966, 15.407], [7.81, -0.174, 17.113], [4.905, 1.116, 18.156], [10.39, 7.384, 16.567], [2.246, 2.434, 17.653]]}, "run_times": ["melt and quench of 2 cells with the learned potential PET-MAD, 64 runs (174 atoms): 3,781 to 7,024 s each on 4 vCPUs (AMD EPYC, Intel Xeon).", "r²SCAN relaxation, 128 runs (174 atoms): 132 to 1,080 s each on 16 vCPUs (AMD EPYC, Intel Xeon).", "HSE06 single point, 3 runs (174 atoms): 662 to 1,084 s each on 16 vCPUs (AMD EPYC, Intel Xeon)."]}